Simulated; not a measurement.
{"formula": "La3Mg4Ir4", "space_group": "Immm", "property": "electric field gradients and quadrupole couplings", "method": {"name": "r²SCAN", "program": "dft", "known_error": "These runs use's own PAW data, which differ from the ground state's."}, "notes": ["The gradients are for atoms at rest. Vzz is the tensor's principal value of largest size. A coupling is the size of eQVzz/h, for the isotope's tabulated quadrupole moment Q (Stone, IAEA, INDC(NDS)-0833, 2021). A site's number counts its element's sites in the structure's order.", "Spin–orbit coupling is left out, which can move the gradients at and beside Ir. In our tests it moved some heavy elements' by next to nothing, and Bi's in Bi₂Se₃ by over half."], "caution": "Some of these results are doubtful; see the notes after them.", "values": {"sites": {"La1": {"Vzz_1e21_V_per_m2": 2.34, "asymmetry": 0.15, "isotope": "139La", "quadrupole_coupling_size_MHz": 11.7, "highest_NQR_line_MHz": 2.49}, "La2": {"Vzz_1e21_V_per_m2": -7.69, "asymmetry": 0.39, "isotope": "139La", "quadrupole_coupling_size_MHz": 38.3, "highest_NQR_line_MHz": 8.08}, "Mg": {"Vzz_1e21_V_per_m2": -0.57, "asymmetry": 0.2, "isotope": "25Mg", "quadrupole_coupling_size_MHz": 2.73, "highest_NQR_line_MHz": 0.812}, "Ir1": {"Vzz_1e21_V_per_m2": 17.1, "asymmetry": 0.38, "Vzz_axis": "along a", "isotope": "191Ir", "quadrupole_coupling_size_MHz": 337, "highest_NQR_line_MHz": 172}, "Ir2": {"Vzz_1e21_V_per_m2": 16.1, "asymmetry": 0.93, "Vzz_axis": "along c", "isotope": "191Ir", "quadrupole_coupling_size_MHz": 319, "highest_NQR_line_MHz": 181}}}, "structure": {"cell": {"a": 4.117, "b": 7.89, "c": 14.529}, "sites": [["La", "2a", 0, 0, 0], ["La", "4j", 0.5, 0, 0.3831], ["Mg", "8l", 0, 0.31, 0.3244], ["Ir", "4h", 0, 0.1923, 0.5], ["Ir", "4i", 0, 0, 0.2311]], "relaxed_in": "r²SCAN", "starting_structure": "a calculated one from the Alexandria database"}, "ground_state": {"method": "r²SCAN", "program": "dft", "energy_above_hull_meV_per_atom": 61, "magnetic_order": "none"}, "notes_on_the_results": {"notes": ["By Löwdin's projections in the DFT code, Ir1's d orbitals hold 8.35 electrons, and dxy + dx²−y² − (dxz + dyz)/2 − dz² is 0.00, with z along the axis of Vzz; Ir2's d orbitals hold 8.62 electrons, and dxy + dx²−y² − (dxz + dyz)/2 − dz² is +0.04, with z along the axis of Vzz. These counts move charge from anions to cations, so they compare only between sites with like neighbours, and to about 0.03 electron. A positive imbalance makes Vzz more positive, but uneven p orbitals, which aren't counted, often outweigh it.", "The gradient at Ir1 and Ir2 is less sure than the known error says.", "At La1, La2 and Mg, a coarser mesh of k-points may change the gradient by up to a quarter, or by 0.04 × 10²¹ V/m² where it is small.", "Where the asymmetry is near 1, Vzz's sign and axis say little."]}, "run_times": {"this_property": ["r²SCAN single point with electric field gradients (11 atoms, 960 k-points): 1.9 min on 4 vCPUs (Intel Xeon).", "r²SCAN single point with electric field gradients on a coarser k-mesh as a check (11 atoms, 384 k-points): 50 s on 4 vCPUs (Intel Xeon).", "r²SCAN single point (11 atoms, 384 k-points): 29 s on 4 vCPUs (AMD EPYC).", "Together these used 13 vCPU-minutes."]}}